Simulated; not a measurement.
{"formula": "LaPdPt", "space_group": "Imma", "property": "electric field gradients and quadrupole couplings", "method": {"name": "r²SCAN", "program": "our DFT code", "known_error": "These runs use's own PAW data, which differ from the ground state's."}, "notes": ["The gradients are for atoms at rest. Vzz is the tensor's principal value of largest size. A coupling is the size of eQVzz/h, for the isotope's tabulated quadrupole moment Q (Stone, IAEA, INDC(NDS)-0833, 2021).", "Spin–orbit coupling is left out, which can move the gradients at and beside Pt. In our tests it moved some heavy elements' by next to nothing, and Bi's in Bi₂Se₃ by over half.", "We haven't compared a gradient at Pt with measurement, so the known error doesn't cover it."], "caution": "Some of these results are doubtful; see the notes after them.", "values": {"sites": {"La": {"Vzz_1e21_V_per_m2": 0.72, "asymmetry": 0.98, "isotope": "139La", "quadrupole_coupling_size_MHz": 3.59, "highest_NQR_line_MHz": 0.69}, "Pd": {"Vzz_1e21_V_per_m2": -11.2, "asymmetry": 0.17, "isotope": "105Pd", "quadrupole_coupling_size_MHz": 179, "highest_NQR_line_MHz": 53.5}, "Pt": {"Vzz_1e21_V_per_m2": -26.3, "asymmetry": 0.28, "Vzz_axis": "at 38° to its shortest bond (to Pd)"}}}, "structure": {"cell": {"a": 5.5, "b": 5.549, "c": 7.845}, "sites": [["La", "4e", 0, 0.25, 0.6263], ["Pd", "4c", 0.25, 0.25, 0.25], ["Pt", "4a", 0, 0, 0]], "relaxed_in": "r²SCAN", "starting_structure": "a calculated one from the Alexandria database"}, "ground_state": {"method": "r²SCAN", "program": "our DFT code", "energy_above_hull_meV_per_atom": 47, "magnetic_order": "none"}, "notes_on_the_results": {"notes": ["By Löwdin's projections in our DFT code, Pt's d orbitals hold 8.97 electrons, and dxy + dx²−y² − (dxz + dyz)/2 − dz² is +0.06, with z along the axis of Vzz. These counts move charge from anions to cations, so they compare only between sites with like neighbours, and to about 0.03 electron. A positive imbalance makes Vzz more positive, but uneven p orbitals, which aren't counted, often outweigh it.", "The gradient at Pd and Pt is what is left of large parts that cancel. In our repeats of gradients over 0.3 × 10²¹ V/m² that passed our other checks, our DFT code's and VASP's sizes differed by over a quarter at 3 of 36 sites of Pd.", "At La and Pd, a coarser mesh of k-points may change the gradient by up to a quarter, or by 0.04 × 10²¹ V/m² where it is small.", "Where the asymmetry is near 1, Vzz's sign and axis say little."]}, "run_times": {"this_property": ["Our DFT code, r²SCAN single point with electric field gradients (6 atoms, 15×15×15 k-mesh): 1.7 min on 4 vCPUs (Intel Xeon).", "Our DFT code, r²SCAN single point with electric field gradients on a coarser k-mesh as a check (6 atoms, 1,536 k-points): 52 s on 4 vCPUs (Intel Xeon).", "Our DFT code, r²SCAN single point (6 atoms, 9×9×9 k-mesh): 25 s on 4 vCPUs (AMD EPYC).", "Together these used 12 vCPU-minutes."]}}